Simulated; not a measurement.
{"formula": "Ca3Al3NbSi2O14", "space_group": "P321", "property": "barrier to an ion's migration", "of": {"ion": "Ca", "charge": 2, "mechanism": "interstitial", "path": "the easiest"}, "method": {"name": "r²SCAN in a supercell, on paths from nudged elastic bands in the learned potential PET-MAD", "program": "The DFT code, with UPET 0.3.1 and ASE 3.30 for the paths", "known_error": "For insulators' own interstitials we have compared only four barriers with measurements, and plain r²SCAN was 0.2 to 0.4 eV too low for F in three fluorites, and 0.06 for Ag in AgBr."}, "notes": ["The barrier is the least energy, above the lowest form of one isolated interstitial, at which the hops that were found join into an endless path. The energy to make the interstitial, its binding to other defects, and zero-point motion are left out.", "The supercell has 69 atoms and repeats every 9.4 Å, with the crystal's lattice held. The interstitial is made by adding Ca²⁺, against a uniform background charge, so no polaron goes with it.", "The potential's own figures and the hops' lengths come from structures that the learned potential PET-MAD relaxed and DFT didn't. The potential was trained on r²SCAN, and has no notion of charge.", "Within one search, any second potential only recalculates the energies, with no atom moved, and its figures aren't given here.", "The search follows a limited number of forms and hops, and can miss a lower path.", "Fixed settings of the search for hops, unless a run says otherwise: BFGS relaxes the defect's forms to 0.015 eV/Å or for 150 steps, whichever comes first. Each hop is first relaxed halfway along, in up to 5 of the roomiest ways past the atoms in between. Only hops that may bear on a barrier, and a few more, get a band, by one of those ways. Another way gets one only if its middle lies below that band's top, so a lower way can be missed. A band starts with 5 to 9 images between its ends, and has springs of 1 eV/Å² and the improved tangent. FIRE moves it to 0.3 eV/Å or for 25 steps, and then, with its top image climbing and looser limits for the others, to 0.04 eV/Å or for 80 steps. A band that passes a resting place is split there. A top image that hasn't settled is then moved on its own, by BFGS. A hop is given up if its ends relax to other places, if over 0.12 eV/Å is left on its top image, or if an atom jumps over 2.2 Å between images. In a larger cell BFGS relaxes each form and saddle to 0.01 eV/Å or for 110 steps, with a saddle kept from moving along its unstable mode, or along its band if none is found. It counts as lost there if its fastest atom's distance to one of its 4 nearest neighbours changes by over 0.3 Å. Any band still running 120 minutes into the search is stopped, and so is any relaxation at 180 minutes.", "Fixed settings of the denser bands in PET-MAD: up to 12 hops that still have no saddle, and may decide the easiest path or the barrier that was asked for, get such bands from two starts, and keep the lower. Those have 7 to 35 images between their ends, whatever number the run has set, and springs of 5 eV/Å². FIRE moves them whole for up to 250 steps, and only then do their top images climb, by BFGS. They are given up 220 minutes into the search, and in this potential the search's other two limits on time are 180 minutes longer than usual.", "Fixed settings of DFT's correction of a hop: it takes up to 10 quasi-Newton steps, which start from the potential's force constants and move no atom over 0.2 Å. They end once the next is predicted to change the energy by under 0.02 eV, or 0.06 after the last that is allowed, and that change is added. A saddle whose first forces reach 0.15 eV/Å (rms) is also tested by a step off it, if any step is left.", "The remaining notes are on the crystal's structure and ground state.", "In a wide-gap oxide of Ti, V, Nb, Ta, Mo or W, the gap in r²SCAN is typically 0 to 15% below the measured edge of absorption, by our tests."], "caution": "Some of these results are doubtful; see the notes after them.", "values": {"barrier_eV": 0.43, "path_crosses_the_crystal": "along a, or along a like direction in a separate row", "hops_calculated_in_DFT": [{"between": "form A and form A", "atoms_move_by_Å": [2.41, 1.86], "saddle_above_the_lowest_form_eV": 0.43}, {"between": "form A and form A", "length_Å": 2.95, "direction": "in the ab plane", "saddle_above_the_lowest_form_eV": 0.6}, {"between": "form A and form A", "atoms_move_by_Å": [1.86, 1.86], "saddle_above_the_lowest_form_eV": 0.6}], "energy_above_the_lowest_form_eV": {"form B": 0.0, "form A": 0.06}, "neighbours_of_the_ion_that_moves_farthest": {"at_the_limiting_saddle": "4 O at 2.10 to 2.30 Å and 1 Al at 2.86 Å", "nearest_other_atom_there": "Ca at 2.63 Å", "nearest_O_there_had_they_not_moved": "1.65 to 2.40 Å", "nearest_O_when_it_is_on_its_lattice_site": "6 at 2.36 to 2.62 Å"}, "by_the_learned_potential_alone": {"barrier_without_size_correction_eV": null, "energies_along_the_limiting_hop_without_size_correction_eV": [0.0, 0.08, 0.21, 0.34, 0.37, 0.18, 0.04], "limiting_hop_bows_by_Å": 0.3}}, "structure": {"cell": {"a": 8.011, "c": 4.911}, "sites": [["Ca", "3e", 0.4232, 0, 0], ["Al", "3f", 0.7435, 0, 0.5], ["Nb", "1a", 0, 0, 0], ["Si", "2d", "1/3", "2/3", 0.4558], ["O", "2d", "1/3", "2/3", 0.7812], ["O", "6g", 0.0905, 0.2269, 0.7579], ["O", "6g", 0.155, 0.6835, 0.3197]], "relaxed_in": "r²SCAN", "starting_structure": "a calculated one from the Materials Cloud three-dimensional crystals database, as copied in the data set Massive Atomic Diversity"}, "ground_state": {"method": "r²SCAN", "program": "dft", "energy_above_hull_meV_per_atom": 17, "magnetic_order": "none"}, "notes_on_the_results": {"notes": ["As the potential relaxes it in this supercell, without DFT, the interstitial can rest in several forms. Form A is at (0.23, 0.42, 0.02), with 4 O at 2.18 to 2.46 Å, 3 more O at 2.59 to 2.74 Å, 2 Si at 2.91 to 3.33 Å, 1 Nb at 3.02 Å, 2 Al at 3.03 to 3.08 Å and 2 Ca at 2.76 to 2.90 Å. Form B, which is 0.01 eV higher, is at (0.00, 0.37, 0.50), with 6 O at 2.11 to 2.39 Å, 2 Si at 2.65 Å, 3 Al at 2.88 to 3.00 Å and 2 Ca at 2.89 Å.", "The barrier isn't corrected for the strain between the defect and its periodic copies, which is often worth 0.1 eV. The potential's correction, from a cell of 276 atoms (14.7 Å), wasn't applied, since its energies shift there against each other by up to 0.29 eV, which is more than strain would explain, so the cell's size may matter more than usual. With the larger cell's energies, the potential's own barrier would go from 0.37 to 0.12 eV. No elastic band was run there, and its forms and saddles were only relaxed again, so one of them may have turned into another. By a sum over point charges, the charge's interaction with its copies makes the barrier too high by about 0.5 eV divided by the static permittivity, which wasn't calculated.", "On the potential's interstitial and saddle, r²SCAN found forces of 0.24 eV/Å (rms). Relaxing them in r²SCAN moved atoms by up to 0.09 Å. That took 1 step for the interstitial and 1 step for the saddle.", "Of 14 candidate hops, the potential has a finished band for 11. The search dropped 1 of the 14 beforehand, for lying over about 5 eV halfway or for sliding to another resting place. With no correction for the cell's size, it has the limiting hop's top at 0.37 eV. The lowest hops that this calculation left to the potential are one from form A to form A, of 2.67 Å, with its top at 0.72 eV; one from form A to form A, in which 2 atoms move together, by 2.41 and 1.86 Å, at 0.73 eV; one from form B to form B, in which 2 atoms move together, by 2.53 and 2.46 Å, at 0.83 eV. Those with no finished band include one from form B to form A, in which 2 atoms move, by 2.53 and 1.86 Å, whose roughly relaxed middle lies at 1.10 eV.", "Joining hops into one network in all three directions takes 0.94 eV, by a calculation that rests partly on structures which only the potential relaxed.", "The potential's own barrier has no value, since the top of a hop that may decide the barrier changes from 0.37 to 0.12 eV between supercells of 69 and 276 atoms. Taken as they stand, its energies give 0.37 eV in this supercell."]}, "run_times": {"this_property": ["The learned potential PET-MAD, relaxations and nudged elastic bands for an interstitial's hops, then single points of the smaller cell in PET-OMat (70 atoms, at least 11 paths, minima and saddles relaxed again with 277 atoms): 47 min on 16 vCPUs (AMD EPYC).", "The learned potential PET-MAD, finite-difference Hessian to precondition DFT's steps, 5 runs (70 atoms): 82 s to 1.8 min each on 4 vCPUs (AMD EPYC), summing to 8.0 min.", "r²SCAN single point, 13 runs (70 atoms, 1 k-point, charged cell): 10 to 21 s each on 4 vCPUs (AMD EPYC), summing to 3.1 min.", "Together these used 13 vCPU-hours."]}}